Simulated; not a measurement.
{"formula": "Cr2Ni6Ir", "space_group": "Fmmm", "property": "orbital make-up of the electronic states", "method": {"name": "r²SCAN, with Löwdin's projections of the states", "program": "our DFT code", "known_error": "In our tests on 61 crystals, our DFT code and VASP agreed within 0.05 eV on a centre and 1 point on a share nine times in ten, but another choice of orbitals often changes a share by 10 to 60% of itself, and typically moves a centre by 0.1 eV, or by 0.3 for an early metal's d and 0.7 for a metal's p."}, "notes": ["Our DFT code projects the states on free atoms' orbitals, made orthogonal by Löwdin's method, and our own script averages over energy, so counts and shares are approximate.", "A shell's centre is the mean energy of the middle 80% of its filled states, over all its element's atoms, and its marks are the means around their 10% and 90% points. Its count includes its share of the bonds, so a formally empty shell has one too.", "Energies are from the Fermi level, and states are counted down to −12 eV, or −17 for Cr 3d. A shell may have gaps between its marks, so its centre is a mean and needn't be a level. Weight in a distant band can pull a mark far out, and the centre too.", "Densities of states are of both spins, and are converged to about 5%, except beside narrow peaks and in dips. Those at the Fermi level are averaged over about 0.1 eV, so beside a steep edge they take in its tail.", "The rest of the states lies in shells that aren't named, such as most elements' outer s, or in no orbital, as between the atoms. Most metals' empty p shells aren't projected on, so their neighbours' counts and shares take in part of that weight.", "These states are calculated without spin–orbit coupling, which would split Ir 5d.", "The remaining notes are on the crystal's structure and ground state.", "r²SCAN puts the magnetic metals Cr, Fe and Co too low in energy beside many of their compounds, so one that has been made can seem unstable, most of all where that element is among its competing phases.", "r²SCAN can give a metal moments that are too large, or that the real one lacks, and can choose the wrong order."], "values": {"filled_shells": {"Cr 3d": {"electrons_per_atom": 5.1, "centre_eV": -2.55, "lower_mark_eV": -5.1, "upper_mark_eV": -0.7}, "Ni 3d": {"electrons_per_atom": 8.8, "centre_eV": -2.09, "lower_mark_eV": -4.0, "upper_mark_eV": -0.6}, "Ir 5d": {"electrons_per_atom": 8.0, "centre_eV": -4.03, "lower_mark_eV": -5.7, "upper_mark_eV": -1.0}}, "states_at_the_fermi_level_per_eV_per_atom": 1.26, "mean_states_per_eV_per_atom_in_ranges_from_the_fermi_level": {"−1.5 to 0 eV": 1.69, "−0.3 to 0 eV": 1.22, "0 to 0.3 eV": 1.26, "0 to 1.5 eV": 0.76}, "shares_at_the_fermi_level_percent": {"Ni 3d": 63, "Cr 3d": 19, "Ir 5d": 12, "the rest": 6}, "states_at_the_fermi_level_per_eV_per_atom_of_its_element": {"Cr 3d": 1.07, "Ni 3d": 1.18, "Ir 5d": 1.37}}, "structure": {"cell": {"a": 3.616, "b": 10.531, "c": 10.796}, "sites": [["Cr", "8i", 0, 0, 0.3358], ["Ni", "8h", 0, 0.3298, 0], ["Ni", "16m", 0, 0.1688, 0.1682], ["Ir", "4a", 0, 0, 0]], "relaxed_in": "r²SCAN", "starting_structure": "a calculated one from the Alexandria database"}, "ground_state": {"method": "r²SCAN", "program": "our DFT code", "energy_above_hull_meV_per_atom": 71, "magnetic_order": "antiferromagnetic"}, "notes_on_the_results": {"notes": ["Within 1.5 eV of the Fermi level the density of states, per eV and atom and averaged over about 0.1 eV, is highest (2.31) at −0.95 eV. Within 1.5 eV of the Fermi level it is lowest (0.43) at +0.85 eV."]}, "run_times": {"this_property": ["Our DFT code, r²SCAN single point with density of states (18 atoms, 400 k-points, 2,166-point k-mesh for the density of states, spin-polarised): 4.4 min on 16 vCPUs (AMD EPYC)."]}}